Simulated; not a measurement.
{"formula": "La4N2Te3", "space_group": "C2/m", "property": "Bader charges", "method": {"name": "r²SCAN+rVV10, with Bader's analysis of the density", "program": "our DFT code", "known_error": "In our tests on over 100 crystals, our DFT code's and VASP's mean charges of an element differed by 0.01 e in the median, and by about 0.3 e at most, in perchlorates, where our DFT code's match a calculation with all the electrons."}, "notes": ["Sites are numbered by element in the order of the structure's list, and are given only where an element's atoms differ by 0.05 e or more.", "A Bader charge is not an oxidation state: in a salt it's usually smaller, and in an alloy it also counts how the atoms share the space.", "Our own script averages the atoms' charges, and gives any maximum of the density on a bond between two like atoms of a non-metal or metalloid to those atoms.", "The values leave out spin–orbit coupling.", "The remaining notes are on the crystal's structure and ground state.", "Without spin–orbit coupling, a narrow gap in r²SCAN+rVV10 of a compound of Sb, Te, Hg or Tl can be too wide as well as too narrow.", "With spin–orbit coupling a gap in r²SCAN+rVV10 is usually too narrow, so it needn't be nearer the real one than the gap without."], "caution": "The crystal's structure or ground state is in some doubt; see the notes after the results.", "values": {"mean_charges_e": {"La": 1.78, "N": -1.67, "Te": -1.26}, "charges_of_unlike_sites_e": {"La1": 1.87, "La2": 1.69, "Te1": -1.22, "Te2": -1.28}, "mean_basin_volumes_Å3": {"La": 22.8, "N": 16.9, "Te": 44.4}}, "structure": {"cell": {"a": 14.354, "b": 4.306, "c": 9.781, "beta": 121.31}, "sites": [["La", "4i", 0.1255, 0, 0.4139], ["La", "4i", 0.3086, 0, 0.8628], ["N", "4i", 0.3066, 0, 0.6359], ["Te", "2a", 0, 0, 0], ["Te", "4i", 0.3863, 0, 0.2783]], "relaxed_in": "r²SCAN+rVV10", "starting_structure": "a calculated one from the Alexandria database"}, "ground_state": {"method": "r²SCAN+rVV10", "program": "our DFT code", "energy_above_hull_meV_per_atom": 33, "magnetic_order": "none"}, "notes_on_the_results": {"notes": ["The remaining notes are on the crystal's structure and ground state.", "The crystal lies 33 meV per atom above another structure of this formula, one from the Materials Project in space group Pnma."]}, "run_times": {"this_property": ["Our DFT code, r²SCAN+rVV10 single point with Bader charges (9 atoms, 144 k-points): 34 s on 4 vCPUs (AMD EPYC)."]}}